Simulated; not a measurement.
{"formula": "Mg3(PO4)2", "space_group": "P2_1/c", "property": "relaxed structure and ground state", "method": {"name": "PBE", "program": "dft", "in_general": "The crystal is relaxed with density functional theory in a plane-wave PAW code, using PBE, a GGA functional, with spin. DFT starts from a learned potential's guess (PET-MAD or PET-OMat) where that lies near the starting structure, and from the starting structure too where the guess goes far. A few collinear magnetic orders are tried wherever a moment survives, and the relaxation keeps the starting symmetry unless such an order lowers it. All this is at 0 K, for perfectly ordered crystals, without zero-point energy, spin–orbit coupling, a Hubbard U or long-range dispersion forces."}, "values": {"volume_Å3_per_atom": 12.71, "density_g_per_cm3": 2.64, "formation_energy_eV_per_atom": -2.618, "band_gap_eV": 5.11, "least_direct_gap_eV": 5.14, "magnetic_order": "none"}, "structure": {"cell": {"a": 5.122, "b": 8.347, "c": 8.957, "beta": 120.4}, "sites": [["Mg", "2a", 0, 0, 0], ["Mg", "4e", 0.017, 0.1441, 0.6085], ["P", "4e", 0.33, 0.6948, 0.2976], ["O", "4e", 0.176, 0.6373, 0.7366], ["O", "4e", 0.1884, 0.5756, 0.1426], ["O", "4e", 0.2517, 0.6449, 0.4373], ["O", "4e", 0.324, 0.1986, 0.1269]], "relaxed_in": "PBE", "starting_structure": "a measured one from the Crystallography Open Database", "before_relaxation": {"space_group": "P2_1/c", "cell": {"a": 5.071, "b": 8.282, "c": 8.832, "beta": 120.93}, "sites": [["Mg", "2a", 0, 0, 0], ["Mg", "4e", 0.0175, 0.1432, 0.6095], ["P", "4e", 0.3359, 0.6946, 0.3004], ["O", "4e", 0.1878, 0.6371, 0.7408], ["O", "4e", 0.1914, 0.5759, 0.1455], ["O", "4e", 0.2599, 0.6446, 0.4411], ["O", "4e", 0.3226, 0.1995, 0.1262]]}}, "measured": ["Measured at 296 K: a = 5.071 Å, b = 8.282 Å, c = 8.832 Å and β = 120.93° (Hong et al., Acta Crystallographica C, 2010; COD 2017953). The relaxed volume is 3.8% larger. In the measured cell, the relaxed fractional coordinates put every atom within 0.06 Å of its measured place."], "notes_on_the_results": {"notes": ["Relaxed Mg₃(PO₄)₂: space group P2_1/c, 26 atoms in the primitive cell, 12.71 Å³ per atom, 2.64 g/cm³", "Neighbours: Mg1 has 6 O (2 at 2.04, 2 at 2.16 and 2 at 2.21 Å) [MgO₆ octahedron, angles 80 to 100°]. Mg2 has 5 O at 1.99 to 2.14 Å. P has 4 O at 1.54 to 1.57 Å. O1, O2, O3 and O4 have 1 P at 1.54 to 1.57 Å and 2 Mg at 1.99 to 2.21 Å. The shortest Mg–Mg distance is 3.04 Å.", "Formation energy: −2.618 eV per atom, from hcp Mg (space group P6_3/mmc), black P (space group Cmce; measured enthalpies usually start from red P or else from white P, which lies higher) and O₂ molecules.", "Magnetism: no moments survive from a start with parallel spins.", "Band gap (PBE): 5.11 eV, indirect, from a point near k = (0, 0, 0.33) to Γ. At their nearest, the two edges' k-points lie 0.27 Å⁻¹ apart. The least direct gap is 5.14 eV, at Γ. Here k is in the reciprocal axes of the conventional cell."]}, "run_times": {"this_calculation": ["PBE single point (26 atoms, 36 k-points, spin-polarised): 21 s on 4 vCPUs (AMD EPYC).", "PBE single point (26 atoms, 144 k-points): 7 s on 16 vCPUs (AMD EPYC).", "PBE relaxation (26 atoms, 36 k-points, 6 steps): 7 s on 16 vCPUs (AMD EPYC).", "PBE single point with band energies (26 atoms, 36 k-points, bands at 86 k-points): 9 s on 16 vCPUs (Intel Xeon).", "PBE single point with band energies (26 atoms, 36 k-points, bands at 31 k-points): 11 s on 4 vCPUs (AMD EPYC).", "Together these used 8.3 vCPU-minutes."]}}